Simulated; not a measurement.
{"formula": "BiMoO4Br", "space_group": "C2/m", "property": "refractive index and optical absorption", "method": {"name": "r²SCAN with spin–orbit coupling, by independent particles, with the shift that would give HSE06's gap without the coupling, and without excitons, local fields or phonons", "program": "dft", "known_error": "In our tests it missed 15 measured gaps of compounds of Tl, Pb or Bi by 0.4 eV on average, mostly too low, and eight refractive indices were 4% too high."}, "notes": ["Each transition is smeared by 0.1 eV, which limits how well an onset is placed.", "The onsets share the error of HSE06's gap. In our tests on 25 oxides of early transition metals to which it gave 2 to 4 eV, HSE06 missed the measured gap, mostly an edge of absorption, by 0.4 eV on average, and was usually too wide.", "The remaining notes are on the crystal's structure and ground state.", "With spin–orbit coupling a gap in r²SCAN is usually too narrow, so it needn't be nearer the real one than the gap without."], "structure": {"cell": {"a": 10.688, "b": 7.427, "c": 7.182, "beta": 107.84}, "sites": [["Bi", "4i", 0.221, 0, 0.1466], ["Mo", "4i", 0.3649, 0, 0.7323], ["O", "4i", 0.307, 0, 0.4733], ["O", "4i", 0.4639, 0, 0.1924], ["O", "8j", 0.197, 0.3102, 0.1729], ["Br", "4i", 0.0085, 0, 0.7496]], "relaxed_in": "r²SCAN", "starting_structure": "a calculated one from the Alexandria database"}, "values": {"refractive_index_at_long_wavelengths": 2.21, "electronic_permittivity": 4.88, "refractive_index_at_589_nm": 2.32, "refractive_index_at_589_nm_by_polarisation": {"along b": 2.17, "along c": 2.33, "perpendicular to the bc plane": 2.44}, "birefringence_at_long_wavelengths": 0.224, "birefringence_at_589_nm": 0.271, "abbe_number": 14, "onset_of_direct_absorption_at_1_per_μm_eV": 3.36, "onset_above_band_gap_eV": 0.16, "onset_of_direct_absorption_at_10_per_μm_eV": 3.83, "direct_absorption_at_589_nm_per_μm": 0, "efficiency_of_an_ideal_solar_cell_0.5_μm_thick_by_direct_absorption_percent": 2.0}, "ground_state": {"method": "r²SCAN", "program": "dft", "energy_above_hull_meV_per_atom": 12, "magnetic_order": "none"}, "notes_on_the_results": {"notes": ["Every transition is moved up by 0.67 eV, which without the coupling would make the least direct gap 3.67 eV, as in HSE06. The coupling narrows r²SCAN's least direct gap by 0.47 eV, to 2.53 eV, which the shift makes 3.19 eV. It narrows r²SCAN's band gap by 0.47 eV, and the same change turns the 3.67 eV in HSE06 into 3.19 eV.", "Some polarisation reaches 1 per μm at 3.26 eV, and at 3.54 eV all of them do, a spread of 0.28 eV. The first polarisation lies perpendicular to the ab plane and the last at 5° from a, 87° apart.", "Up to 10 eV, the mean ε₂, smoothed by 0.1 eV, has a peak of 7.3 at 6.0 eV.", "Sunlight (AM1.5G) offers 1.1 mA/cm² above the band gap of 3.19 eV, of which a film 500 nm thick on a mirror, with no reflection at its front, absorbs 0.8. With only the radiative loss of a perfect absorber with that gap, a film's efficiency would be 2.0%.", "Without the coupling, by the same functional and shift, absorption would reach 1 per μm at 3.94 eV, which is 0.27 eV above its band gap of 3.67 eV; the spread between polarisations would be 0.35 eV; the index at 589 nm would be 2.25; the Abbe number would be 18.6; a film's efficiency would be 0.2%.", "The remaining notes are on the crystal's structure and ground state.", "Without spin–orbit coupling, a wide gap in r²SCAN of an oxide of Bi is typically within about 10% of the measured edge of absorption."]}, "run_times": {"this_property": ["r²SCAN single point (14 atoms, 45 k-points): 8 s on 4 vCPUs (Intel Xeon).", "HSE06 single point with band energies (14 atoms, 3×3×3 k-mesh, bands at 6 k-points): 19 s on 16 vCPUs (Intel Xeon).", "r²SCAN+SOC single point with band energies (14 atoms, 45 k-points, with a search for the band edges over many further k-points): 22 s on 16 vCPUs (Intel Xeon).", "r²SCAN+SOC single point with independent-particle optics (14 atoms, 48 k-points, 1,296-point k-mesh for the optics, 246 bands): 16 min on 16 vCPUs (Intel Xeon).", "r²SCAN single point with independent-particle optics (14 atoms, 48 k-points, 1,296-point k-mesh for the optics, 123 bands): 43 s on 16 vCPUs (Intel Xeon).", "r²SCAN single point with independent-particle optics (14 atoms, 75 k-points, 123 bands, k·p interpolation between the k-points): 63 s on 4 vCPUs (Intel Xeon).", "Together these used 4.7 vCPU-hours."]}}